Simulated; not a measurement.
{"formula": "LaMg9Zn2", "space_group": "I4_1/amd", "property": "optical response and colour of a metal", "method": {"name": "r²SCAN", "program": "dft", "known_error": "In our tests on 21 metals, its reflectance near 633 nm missed the measured one by 4 percentage points in the median, but by 19 to 28 in copper, TiN and AuAl₂, and in an earlier test by 38 in VN."}, "notes": ["The spectrum is that of independent particles, without local fields or spin–orbit coupling. The free electrons' damping isn't calculated, but taken as 0.1 eV. The transitions between bands are smeared by 0.1 eV, and their lifetimes, which would smooth peaks and dips, are left out.", "A reflectance is a flat surface's at normal incidence, and the colour is that of its mirror reflection in daylight. They and ε are means over polarisations. The film is free-standing and has that mean ε, and the sunlight is AM1.5G. The sphere is far smaller than the wavelength, and a value for a range is a mean over photon energy. The dip is the lowest clear local minimum from 390 to 750 nm, and its place is only rough.", "r²SCAN misplaces the f levels of La, so the transitions from or to them are unreliable.", "The lowest plasmon is taken as the first energy at which ε₁ rises through zero with an ε₂ under 2, or under 5 if that zero is sharp. The strongest peak of energy loss can lie far higher. Over 8 eV ε₁ often grazes zero, so the plasmon can be many eV wide, and another zero could have counted. Its energy hasn't been tested against measurement."], "structure": {"origin_choice": 2, "cell": {"a": 11.898, "c": 7.581}, "sites": [["La", "4a", 0, 0.75, 0.125], ["Mg", "4b", 0, 0.25, 0.375], ["Mg", "32i", 0.1224, 0.051, 0.1856], ["Zn", "8d", 0, 0, 0.5]], "relaxed_in": "r²SCAN", "starting_structure": "a calculated one from the Alexandria database"}, "values": {"unscreened_plasma_energy_of_free_electrons_eV": 3.02, "least_unscreened_plasma_energy_over_polarisations_eV": 2.88, "polarisation_of_plasmon_and_onset": "along c", "lowest_plasmon_eV": 10.95, "interband_onset_eV": null, "reflectance_percent": {"450 nm": 68, "550 nm": 74, "633 nm": 75, "650 nm": 75}, "permittivity_at_633_nm": {"ε1": -20, "ε2": 22}, "dip_in_reflectance": {"wavelength_nm": 450, "reflectance_percent": 68}, "interband_ε2": {"0.5 eV": 88, "0.75 eV": 80, "1 eV": 80, "1.25 eV": 63, "1.5 eV": 41, "2 eV": 21, "3 eV": 11, "5 eV": 1.8}, "plasmonic_quality_−ε1/ε2_at_633_nm": 0.91, "colour_CIELAB": {"L*": 89, "a*": -1, "b*": 4, "C*": 4}, "sunlight_absorbed_by_an_opaque_piece_percent": 26, "daylight_through_a_10_nm_film_percent": 20, "width_of_hyperbolic_range_eV": 0.0, "absorption_of_a_small_sphere_in_water_um2_per_um3": {"400 to 700 nm": 12, "700 to 1350 nm": 2.5}, "mean_interband_ε2_from_800_to_2500_nm": 70}, "ground_state": {"method": "r²SCAN", "program": "dft", "energy_above_hull_meV_per_atom": 15, "magnetic_order": "none"}, "notes_on_the_results": {"notes": ["The free electrons' plasma energy is 3.02 eV (2.9 across c and 3.3 along c). The plasmon is given for light polarised along c, where the crystal conducts best. That polarisation's ε₁ first rises through zero at 0.49 eV, but with an ε₂ of 79 that is too damped to count as a plasmon. The lowest zero that is sharp, or has little loss, is the plasmon at 10.95 eV.", "For light polarised along c, the ε₂ of the transitions between bands is already over 1 at 0.3 eV, the lowest energy that is looked at, so no onset is given. A clear window, in which it stays under 1 just above the plasmon, is looked for only where the plasmon lies under 5 eV.", "The absorption of a small sphere of it in water has no strong, clear peak between 0.5 and 5 eV, but rises to 179 μm² per μm³ by 5 eV. The sphere's plasmon needs ε₁ near −3.5 and a small ε₂.", "From 0.41 eV to 0.48 eV, ε₁ is negative for one polarisation and positive for another. But to count as hyperbolic it has to be larger in size than ε₂ in both, and no such range is 0.05 eV wide. Within that stretch it comes nearest at 0.47 eV, where ε is 4.6 + 108i across c and −3.8 + 81i along c."]}, "run_times": {"this_property": ["r²SCAN single point with independent-particle optics (24 atoms, 108 k-points, 54-point k-mesh for the optics, 301 bands, k·p interpolation between the k-points): 6.7 min on 4 vCPUs (Intel Xeon)."]}}